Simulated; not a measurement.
{"formula": "Pd5Zn2P", "space_group": "Pbam", "property": "relaxed structure and formation energy", "method": {"name": "r²SCAN", "program": "dft", "known_error": "On alloys and other crystals with few anions or none in our tests, it missed measured formation enthalpies by 0.05 eV per atom and volumes by 1.5% on average. Its competing phases and elements may have used any of our builds. Put on one zero, their energies agreed within 0.13 meV per atom in nine of ten, but about one magnetic run in fifty ended in another state."}, "notes": ["A learned potential took the relaxation's first steps, and DFT finished it. No distortion of lower symmetry was looked for, except any that an order of spins or orbitals brings, so the crystal may be unstable against one.", "The hull is built from a list of measured and predicted phases of these elements, in the same method. Most of those were relaxed by a learned potential and then loosely by DFT, which in a few left the potential's cell as it was.", "In our tests the cohesive energies of 22 transition metals missed by 0.4 eV per atom on average, and a compound carries its elements' errors in proportion.", "The states at the Fermi level are averaged over about 0.1 eV.", "A label such as Pd1 counts that element's sites, in the structure's order.", "The formation energy is relative to fcc Pd (ferromagnetic in r²SCAN, unlike the real metal; the moments lower that metal by about 10 meV per Pd atom), hcp Zn and black P (measured enthalpies usually start from red P or else from white P, which lies higher).", "Our list of phases has no other structure of this formula, so none was compared."], "values": {"formation_energy_eV_per_atom": -0.528, "energy_above_hull_meV_per_atom": 25, "cohesive_energy_eV_per_atom": 3.88, "band_gap_eV": 0.0, "states_at_fermi_level_per_eV_per_atom": 0.32, "unenhanced_sommerfeld_coefficient_mJ_per_K2_per_mol_of_atoms": 0.76, "density_g_per_cm3": 10.1, "volume_Å3_per_atom": 14.26, "magnetic_order": "none", "dimensions_of_bonding": 3, "is_polar": false, "nearest_neighbours_Å": {"Pd–P": 2.34, "Pd–Zn": 2.56}, "neighbours": {"Pd1": "4 Zn at 2.62 Å, 2 P at 2.81 Å and 6 Pd (4 at 2.85 and 2 at 2.93 Å)", "Pd2": "1 P at 2.34 Å, 4 Zn (2 at 2.59 and 2 at 2.69 Å) and 7 Pd at 2.87 to 2.99 Å", "Pd3": "2 P at 2.41 Å, 4 Zn (3 at 2.56 to 2.78 and 1 at 3.21 Å) and 7 Pd at 2.76 to 2.99 Å", "Zn": "10 Pd (9 at 2.56 to 2.78 and 1 at 3.21 Å)", "P": "8 Pd (2 at 2.34, 4 at 2.41 and 2 at 2.81 Å) [PPd₈ cube]"}, "shortest_distances_of_other_pairs_Å": {"Zn–Zn": 3.42}, "lowest_mixture_of_other_formulas": [{"formula": "Pd3P", "space_group": "Pnma", "share_of_atoms": 0.5, "formation_energy_eV_per_atom": -0.509, "structure_is_from": "the Materials Project"}, {"formula": "PdZn", "space_group": "P4/mmm", "share_of_atoms": 0.5, "formation_energy_eV_per_atom": -0.596, "structure_is_from": "the Materials Project"}], "energy_above_that_mixture_meV_per_atom": 25}, "structure": {"cell": {"a": 5.626, "b": 10.239, "c": 3.959}, "sites": [["Pd", "2a", 0, 0, 0], ["Pd", "4g", 0.1107, 0.2792, 0], ["Pd", "4h", 0.1777, 0.5932, 0.5], ["Zn", "4h", 0.1186, 0.846, 0.5], ["P", "2c", 0, 0.5, 0]], "relaxed_in": "r²SCAN", "before_relaxation": {"source": "a calculated one from the Alexandria database", "space_group": "Pbam", "cell": {"a": 5.633, "b": 10.363, "c": 4.013}, "sites": [["Pd", "2a", 0, 0, 0], ["Pd", "4g", 0.1079, 0.2795, 0], ["Pd", "4h", 0.1768, 0.5933, 0.5], ["Zn", "4h", 0.1222, 0.8466, 0.5], ["P", "2c", 0, 0.5, 0]]}}, "notes_on_the_results": {"notes": ["The relaxed crystal is itself among the listed phases, one from Alexandria.", "No lower state came from starting with parallel spins."]}, "run_times": {"relaxation_and_ground_state": ["The learned potential PET-MAD, first guess at the structure, which DFT may not use (16 atoms): 16 s on 4 vCPUs (AMD EPYC).", "r²SCAN single point, 2 runs (16 atoms): 11 s (140 k-points, light settings) and 41 s (40 k-points, spin-polarised) on 4 vCPUs.", "r²SCAN single point, 3 runs (16 atoms): from 8 s (140 k-points, spin-polarised, light settings) to 14 s (392 k-points) on 16 vCPUs (AMD EPYC), summing to 30 s.", "r²SCAN relaxation (16 atoms, 180 k-points, 6 steps): 4 s on one H100 GPU.", "r²SCAN relaxation (16 atoms, 392 k-points, 4 steps): 13 s on 16 vCPUs (AMD EPYC).", "r²SCAN single point with band energies (16 atoms, 192 k-points, bands at 195 k-points): 13 s on 16 vCPUs (AMD EPYC).", "Together these used 19 vCPU-minutes and 4 s of an H100."]}}